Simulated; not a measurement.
{"formula": "C13H10F3NO2", "space_group": "P-1", "property": "band gap", "method": {"name": "HSE06, without phonons or spin–orbit coupling, but for the values that name the coupling", "program": "dft", "known_error": ""}, "notes": ["Coordinates of k are in the reciprocal axes of the conventional cell."], "caution": "The crystal's structure or ground state is in some doubt; see the notes after the results.", "structure": {"cell": {"a": 4.568, "b": 10.524, "c": 11.766, "alpha": 112.09, "beta": 97.17, "gamma": 88.79}, "sites": [["C", "2i", 0.0493, 0.3868, 0.2068], ["C", "2i", -0.0197, 0.474, 0.6947], ["C", "2i", 0.1176, 0.7702, 0.3908], ["C", "2i", 0.1632, 0.6412, 0.2993], ["C", "2i", 0.16, 0.4607, 0.6068], ["C", "2i", 0.2088, 0.3285, 0.5167], ["C", "2i", 0.2357, 0.8902, 0.3927], ["C", "2i", 0.3487, 0.987, 0.8034], ["C", "2i", 0.3402, 0.6405, 0.2088], ["C", "2i", 0.3617, 0.2423, 0.8918], ["C", "2i", 0.4197, 0.1137, 0.9207], ["C", "2i", 0.4023, 0.8873, 0.2993], ["C", "2i", 0.4596, 0.7584, 0.207], ["H", "2i", 0.1091, 0.9759, 0.7755], ["H", "2i", 0.126, 0.2443, 0.8608], ["H", "2i", 0.1956, 0.9871, 0.464], ["H", "2i", 0.2845, 0.1109, 0.9901], ["H", "2i", 0.2807, 0.5464, 0.6036], ["H", "2i", 0.4207, 0.8943, 0.818], ["H", "2i", 0.3809, 0.5441, 0.1362], ["H", "2i", 0.414, 0.3351, 0.974], ["H", "2i", 0.3485, 0.8859, 0.0413], ["H", "2i", 0.5523, 0.9035, 0.6405], ["O", "2i", 0.0541, 0.2185, 0.519], ["O", "2i", 0.375, 0.3022, 0.4376], ["N", "2i", 0.4972, 0.9945, 0.7037], ["F", "2i", 0.0763, 0.6165, 0.9053], ["F", "2i", 0.0812, 0.7138, 0.7731], ["F", "2i", 0.3328, 0.3526, 0.1946]], "relaxed_in": "r²SCAN+rVV10", "starting_structure": "a measured one from the Crystallography Open Database"}, "values": {"band_gap_eV": 2.36, "gap_type": "indirect", "valence_top_at": "zone-boundary point k = (0.5, 0, 0)", "conduction_bottom_at": "zone-boundary point k = (0, 0, 0.5)", "least_direct_gap_eV": 2.52, "least_direct_gap_at": "zone-boundary point k = (0.5, 0, −0.5)", "band_gap_with_spin_orbit_eV": 2.36}, "ground_state": {"method": "r²SCAN+rVV10", "program": "dft", "energy_above_hull_meV_per_atom": 259, "band_gap_eV": 1.78, "magnetic_order": "none"}, "notes_on_the_results": {"notes": ["Spin–orbit coupling doesn't change the gap in r²SCAN on this structure, and so is taken not to change HSE06's.", "The remaining notes are on the crystal's structure and ground state.", "The crystal's relaxation moved far from the starting structure.", "Its volume ends 8% smaller than in the measured structure from which it began. The calculation leaves out thermal and zero-point expansion."]}, "run_times": {"this_property": ["HSE06 single point with band energies (58 atoms, 20 k-points, bands at 6 k-points): 54 s on 32 vCPUs (Intel Xeon).", "r²SCAN single point, 2 runs (58 atoms): 10 s (20 k-points) and 16 s (72 k-points) on 16 vCPUs.", "r²SCAN single point with band energies, 2 runs (58 atoms, 20 k-points): 27 s (bands at 107 k-points) and 28 s (bands at 67 k-points) on 16 vCPUs.", "r²SCAN+SOC single point with band energies (58 atoms, 20 k-points, with a search for the band edges over many further k-points): 34 s on 16 vCPUs (Intel Xeon).", "Together these used 59 vCPU-minutes.", "Of these, the runs added for a study of the band edges with spin–orbit coupling (methods run: r²SCAN, r²SCAN+SOC) used 31 vCPU-minutes.", "A calculation may also rest on runs that weren't added for it."]}}